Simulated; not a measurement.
{"material": "amorphous SiO₂/largely crystalline HfO₂ with an oxide layer of 75% V and 25% Lu", "family": "dipole layers between amorphous silica and largely crystalline hafnia", "design": {"dopant": "Lu", "codopant": "V", "share": 75}, "added_cations_1e14_per_cm2": {"Lu": 1.81, "V": 5.44}, "method": "Learned potentials made this structure. NEP89 quenched the two films, and PET-MAD relaxed them, and then, with every mass set to 25 u, melted the middle of the stack at 5000 K, held it at 3200 K for 4.5 ps, cooled it to 1400 K in 9 ps and then to 100 K, and relaxed it. r²SCAN at 500 eV (PAW, Γ point, dipole correction) then relaxed it for up to 12 steps, towards 0.12 eV/Å. Atoms tagged 0 stayed where the potentials put them, and those tagged 2 moved as one body. The undoped stacks' and crystalline oxides' values were calculated beforehand in the DFT code, with the same PAW files. A threshold shift is the vacuum step of a blank, which is the same stack with a layer of HfO₂, less this stack's.", "check_against_measurements": "This method missed its check: for six elements, differences between mean shifts were 0.32 V off, where 0.25 was allowed and predicting no change gives 0.44. That supports a large change's direction, and not its size. The other quantities are unchecked. No measured shift was compared for Lu. No measured shift was compared for V.", "limits": "There is no silicon channel, gate metal or fixed charge, and the layer was put at the interface by hand. The potentials have no explicit long-range electrostatics. PET-MAD's energies favour large dipoles more than r²SCAN's do, so it probably exaggerates differences between layers. The slab's free faces can set its gap. The melt's height is fixed by an assumed volume for each oxide, which the added thickness mostly repeats.", "note": "This is one small glass. Its step scatters from glass to glass by 0.6 to 1.2 V, depending on the layer, so only the mean of many is a prediction. A state's shares are as the DFT code divides it among the atoms, and another division would give other shares.", "zero_of_the_shifts": "The blank only adds HfO₂ to HfO₂, which should shift nothing, yet its vacuum step lies 0.26 ± 0.05 V from that of the stack with no layer, for an unknown cause. So the zero of these shifts is unsure by about that much, and those from the blank were mostly more negative than the measured ones. This layer's mean shift is negative from the blank and positive from the stack with no layer, so the calculation doesn't show which way it moves a threshold.", "threshold_shift_of_all_cells_V": {"mean": -0.112, "standard_error": 0.066, "cells": 127, "mean_from_the_stack_with_no_layer": 0.15}, "r2SCAN": {"vacuum_step_hafnia_less_silica_eV": -0.353, "slab_gap_eV": 2.012, "highest_filled_state_shares": {"O": 0.91, "Si": 0.0, "Hf": 0.04, "Lu": 0.05, "V": 0.0}, "lowest_empty_state_shares": {"O": 0.24, "Si": 0.0, "Hf": 0.03, "Lu": 0.0, "V": 0.73}, "threshold_shift_V": -0.702, "largest_force_left_eV_per_angstrom": 0.108, "dopants": {"Lu": {"effective_coordination_number": 4.82, "oxygen_bond_angstrom": 2.176, "share_of_its_oxygens_on_Si": 0.2, "share_of_its_oxygens_on_Hf": 0.8}, "V": {"effective_coordination_number": 4.29, "oxygen_bond_angstrom": 1.747, "share_of_its_oxygens_on_Si": 0.24, "share_of_its_oxygens_on_Hf": 0.68}}, "Si_O_Si_bridges": 42, "oxygens_on_one_Si": 11, "O_O_bonds": 0}, "structure_from_the_learned_potentials": {"cell_angstrom": [10.5, 10.5, 30.0], "elements": "O Si O O O Si Si Si Si O O Si O O Si O O Si O O O Si O O O O O Si Si Si O O O O O Si O Si O Si O O O Si Si O O O Si Si O O Si O Si O O O O O O Si O O Si O O O O O O Si Hf O O Hf O Hf O Hf O O Hf O Hf O O O O O Hf Hf Hf O O Hf O O O Hf O Hf O Hf O O O O Hf Hf Hf Hf O Hf O O O Hf O O O O O Hf O Hf O O O O Hf O O O O Hf O O O O O Hf O O O O O Lu O O V O O O O O V V V O O O O O V V O O O Lu", "tags": "00010110100001111010110111100011010001011100000110011110100001100101011122221121112222111111222122112222111122111222211221212211111221112122221111111111111111111111111111", "positions_angstrom": [[9.705, 2.914, 5.396], [5.353, 4.503, 6.807], [2.316, 9.972, 5.921], [6.311, 3.65, 10.667], [0.91, 6.389, 7.737], [10.403, 6.843, 10.948], [5.316, 10.382, 11.903], [0.956, 6.766, 6.138], [1.14, 5.409, 13.36], [6.154, 0.969, 8.003], [7.594, 1.298, 5.834], [10.492, 2.656, 8.547], [0.578, 3.699, 7.451], [7.873, 8.697, 10.312], [5.139, 2.595, 11.031], [1.227, 7.112, 10.093], [10.06, 8.246, 11.658], [9.18, 1.547, 6.173], [5.329, 10.07, 10.266], [6.654, 5.392, 6.428], [2.023, 10.004, 10.308], [9.898, 10.458, 13.533], [1.204, 1.643, 8.925], [9.874, 1.131, 14.611], [5.8, 1.457, 11.984], [0.683, 6.374, 19.085], [1.38, 3.254, 11.468], [7.882, 5.614, 7.433], [3.874, 9.891, 6.458], [2.011, 6.292, 8.923], [0.706, 4.075, 14.046], [6.444, 6.299, 10.099], [5.508, 2.968, 6.29], [1.104, 5.35, 16.7], [10.183, 0.298, 5.823], [0.75, 9.684, 6.386], [4.953, 0.424, 5.755], [7.757, 7.192, 9.699], [9.308, 1.839, 7.772], [2.627, 4.294, 11.286], [9.933, 10.424, 10.064], [3.967, 3.509, 11.632], [0.666, 5.363, 5.314], [6.073, 1.426, 6.437], [3.725, 6.947, 6.62], [9.153, 5.271, 6.589], [5.13, 4.514, 8.428], [2.466, 4.954, 9.787], [10.32, 3.675, 11.398], [10.303, 4.247, 6.13], [4.221, 5.457, 6.163], [9.923, 3.458, 9.849], [0.888, 0.086, 9.337], [8.775, 10.386, 12.348], [6.333, 4.754, 9.516], [3.804, 10.355, 8.022], [4.614, 2.078, 15.074], [2.442, 7.147, 5.684], [4.506, 8.368, 6.383], [0.769, 9.697, 8.02], [0.193, 8.203, 5.921], [9.112, 9.461, 11.061], [6.034, 9.341, 12.933], [7.91, 7.113, 8.084], [4.909, 0.551, 8.972], [9.693, 9.032, 14.305], [7.689, 4.542, 8.654], [4.451, 1.913, 9.715], [3.37, 6.848, 8.216], [6.124, 1.925, 17.03], [9.084, 6.382, 10.18], [6.099, 9.209, 14.638], [0.812, 6.67, 24.247], [0.804, 2.667, 22.679], [0.812, 5.193, 22.863], [4.31, 1.416, 24.259], [9.561, 3.946, 20.967], [8.897, 10.337, 19.376], [2.562, 5.519, 24.679], [0.81, 2.599, 20.406], [7.263, 0.87, 19.784], [2.834, 0.442, 17.124], [6.06, 4.079, 23.153], [6.062, 0.267, 24.686], [0.808, 1.412, 24.259], [7.808, 10.446, 22.865], [4.549, 4.516, 19.181], [2.436, 3.988, 20.871], [2.626, 9.194, 21.065], [9.393, 9.056, 20.932], [7.805, 2.579, 20.507], [4.105, 2.895, 20.567], [7.81, 6.668, 24.25], [4.307, 7.916, 22.672], [0.81, 10.448, 22.858], [7.845, 7.229, 17.046], [2.559, 2.709, 24.633], [7.805, 2.669, 22.673], [9.055, 5.611, 17.964], [2.608, 0.12, 19.407], [6.063, 7.958, 24.627], [7.809, 1.417, 24.257], [4.311, 10.444, 22.87], [2.56, 4.077, 23.157], [9.745, 6.629, 20.915], [4.045, 9.163, 18.854], [2.51, 1.458, 20.924], [3.311, 6.738, 17.393], [6.06, 9.33, 23.155], [9.559, 9.333, 23.143], [4.01, 2.076, 17.145], [9.402, 3.148, 14.514], [0.896, 0.005, 12.892], [4.311, 6.663, 24.254], [2.554, 7.961, 24.624], [9.552, 2.713, 24.635], [7.806, 7.918, 22.664], [4.352, 8.008, 20.468], [6.027, 3.558, 21.088], [9.561, 5.524, 24.677], [4.309, 5.192, 22.864], [1.184, 1.498, 18.763], [9.56, 7.964, 24.614], [2.526, 5.402, 18.457], [4.307, 2.665, 22.674], [2.559, 9.33, 23.149], [4.269, 1.565, 19.099], [7.906, 8.341, 18.702], [7.852, 5.651, 20.001], [9.364, 0.068, 17.54], [7.66, 7.592, 20.635], [9.561, 0.269, 24.675], [6.06, 5.517, 24.678], [9.616, 1.445, 20.454], [5.786, 6.6, 20.158], [0.991, 7.874, 20.446], [2.556, 0.267, 24.678], [6.139, 8.946, 21.074], [7.81, 5.196, 22.862], [0.812, 7.918, 22.661], [6.057, 2.71, 24.628], [9.558, 4.081, 23.158], [7.208, 3.631, 18.84], [2.787, 6.748, 20.2], [6.399, 5.906, 17.602], [9.163, 4.906, 15.604], [1.385, 9.09, 15.872], [3.39, 8.724, 16.815], [10.33, 2.841, 16.421], [6.775, 0.166, 14.986], [6.238, 5.045, 19.074], [3.758, 0.045, 12.386], [2.509, 5.389, 12.502], [0.259, 4.007, 18.856], [2.929, 3.611, 17.484], [1.017, 9.315, 19.075], [0.25, 8.043, 15.228], [6.258, 1.8, 15.367], [10.213, 4.542, 16.95], [9.774, 7.551, 16.463], [0.05, 5.458, 11.92], [7.05, 8.094, 15.417], [4.637, 9.046, 15.234], [0.873, 6.767, 14.163], [2.256, 9.759, 12.048], [9.71, 5.385, 19.677], [7.406, 2.905, 14.712], [2.431, 8.229, 12.38], [9.293, 3.129, 12.449], [0.568, 0.834, 16.807]]}, "structure_after_r2SCAN": {"cell_angstrom": [10.5, 10.5, 30.0], "elements": "O Si O O O Si Si Si Si O O Si O O Si O O Si O O O Si O O O O O Si Si Si O O O O O Si O Si O Si O O O Si Si O O O Si Si O O Si O Si O O O O O O Si O O Si O O O O O O Si Hf O O Hf O Hf O Hf O O Hf O Hf O O O O O Hf Hf Hf O O Hf O O O Hf O Hf O Hf O O O O Hf Hf Hf Hf O Hf O O O Hf O O O O O Hf O Hf O O O O Hf O O O O Hf O O O O O Hf O O O O O Lu O O V O O O O O V V V O O O O O V V O O O Lu", "tags": "00010110100001111010110111100011010001011100000110011110100001100101011122221121112222111111222122112222111122111222211221212211111221112122221111111111111111111111111111", "positions_angstrom": [[9.705, 2.914, 5.396], [5.353, 4.503, 6.807], [2.316, 9.972, 5.921], [6.28, 3.687, 10.671], [0.91, 6.389, 7.737], [10.386, 6.912, 10.92], [5.218, 10.472, 11.877], [0.956, 6.766, 6.138], [1.047, 5.499, 13.366], [6.154, 0.969, 8.003], [7.594, 1.298, 5.834], [10.492, 2.656, 8.547], [0.578, 3.699, 7.451], [7.817, 8.735, 10.271], [5.094, 2.643, 11.008], [1.229, 7.143, 10.079], [10.031, 8.333, 11.587], [9.18, 1.547, 6.173], [5.281, 10.087, 10.266], [6.654, 5.392, 6.428], [1.942, 10.002, 10.341], [9.74, 10.592, 13.479], [1.204, 1.643, 8.925], [9.618, 1.232, 14.592], [5.765, 1.516, 11.958], [0.236, 6.911, 18.881], [1.331, 3.298, 11.495], [7.882, 5.614, 7.433], [3.874, 9.891, 6.458], [2.011, 6.292, 8.923], [0.575, 4.169, 14.039], [6.429, 6.318, 10.082], [5.508, 2.968, 6.29], [0.703, 5.745, 16.549], [10.183, 0.298, 5.823], [0.75, 9.684, 6.386], [4.953, 0.424, 5.755], [7.733, 7.222, 9.69], [9.308, 1.839, 7.772], [2.576, 4.336, 11.324], [9.866, 10.474, 9.99], [3.925, 3.55, 11.619], [0.666, 5.363, 5.314], [6.073, 1.426, 6.437], [3.725, 6.947, 6.62], [9.153, 5.271, 6.589], [5.13, 4.514, 8.428], [2.437, 4.968, 9.803], [10.281, 3.742, 11.384], [10.303, 4.247, 6.13], [4.221, 5.457, 6.163], [9.933, 3.49, 9.825], [0.849, 0.096, 9.333], [8.665, 10.493, 12.245], [6.329, 4.771, 9.513], [3.804, 10.355, 8.022], [4.334, 2.477, 14.883], [2.442, 7.147, 5.684], [4.506, 8.368, 6.383], [0.769, 9.697, 8.02], [0.193, 8.203, 5.921], [9.048, 9.524, 11.007], [5.875, 9.424, 12.912], [7.91, 7.113, 8.084], [4.909, 0.551, 8.972], [9.528, 9.114, 14.142], [7.689, 4.542, 8.654], [4.442, 1.933, 9.686], [3.37, 6.848, 8.216], [5.737, 2.264, 16.912], [9.067, 6.432, 10.166], [5.835, 9.452, 14.596], [0.374, 7.324, 24.064], [0.365, 3.322, 22.495], [0.373, 5.847, 22.68], [3.872, 2.07, 24.076], [9.182, 4.571, 20.799], [8.055, 10.94, 19.391], [2.123, 6.174, 24.496], [0.361, 3.097, 20.27], [6.537, 1.635, 19.844], [2.441, 0.917, 16.955], [5.621, 4.734, 22.97], [5.623, 0.922, 24.502], [0.37, 2.067, 24.075], [7.369, 11.101, 22.681], [4.055, 5.107, 19.021], [1.984, 4.563, 20.638], [2.177, 9.796, 20.868], [8.99, 9.717, 20.744], [7.325, 3.295, 20.354], [3.663, 3.476, 20.386], [7.372, 7.323, 24.066], [3.868, 8.571, 22.488], [0.372, 11.102, 22.674], [7.522, 7.643, 17.028], [2.12, 3.364, 24.45], [7.367, 3.324, 22.49], [8.657, 5.932, 17.752], [2.289, 0.688, 19.261], [5.624, 8.613, 24.443], [7.371, 2.072, 24.074], [3.872, 11.098, 22.687], [2.122, 4.732, 22.974], [9.302, 7.259, 20.699], [3.744, 9.711, 18.736], [2.13, 2.038, 20.794], [2.847, 7.205, 17.281], [5.621, 9.985, 22.971], [9.121, 9.988, 22.96], [3.601, 2.547, 16.911], [9.201, 3.289, 14.452], [0.748, 0.203, 12.852], [3.872, 7.318, 24.071], [2.115, 8.616, 24.441], [9.114, 3.368, 24.452], [7.367, 8.573, 22.481], [3.942, 8.544, 20.34], [5.562, 4.305, 20.898], [9.123, 6.178, 24.494], [3.871, 5.847, 22.68], [0.745, 1.93, 18.698], [9.122, 8.619, 24.431], [2.072, 5.85, 18.329], [3.868, 3.32, 22.491], [2.12, 9.984, 22.966], [3.827, 2.152, 18.899], [7.452, 8.833, 18.605], [7.466, 6.149, 19.799], [8.721, 0.633, 17.629], [7.243, 8.064, 20.512], [9.123, 0.924, 24.492], [5.622, 6.172, 24.494], [9.042, 2.076, 20.232], [5.377, 7.113, 20.121], [0.57, 8.48, 20.192], [2.117, 0.922, 24.495], [5.755, 9.536, 20.872], [7.371, 5.851, 22.678], [0.374, 8.573, 22.477], [5.618, 3.364, 24.445], [9.12, 4.736, 22.975], [6.65, 4.181, 18.61], [2.33, 7.336, 20.052], [5.921, 6.507, 17.511], [8.905, 5.111, 15.381], [1.091, 9.329, 15.717], [3.052, 9.183, 16.756], [10.032, 3.096, 16.384], [6.412, 0.459, 14.899], [5.745, 5.597, 18.95], [3.66, 0.226, 12.327], [2.44, 5.44, 12.528], [-0.068, 4.518, 18.731], [2.576, 4.104, 17.28], [0.815, 9.768, 18.664], [0.038, 8.166, 15.163], [5.949, 2.109, 15.261], [9.864, 4.841, 16.795], [9.471, 7.907, 16.399], [0.015, 5.516, 11.876], [6.837, 8.402, 15.34], [4.368, 9.297, 15.174], [0.719, 6.896, 14.075], [2.145, 9.92, 12.098], [9.319, 5.926, 19.5], [7.193, 3.114, 14.618], [2.326, 8.416, 12.51], [9.199, 3.212, 12.387], [0.091, 0.971, 16.906]]}, "run_times": ["melt and quench of 2 cells with the learned potential PET-MAD, 64 runs (170 atoms): 2,165 to 5,495 s each on 4 vCPUs (AMD EPYC, Intel Xeon).", "r²SCAN relaxation, 128 runs (170 atoms): 115 to 897 s each on 16 vCPUs (AMD EPYC, Intel Xeon).", "HSE06 single point, 4 runs (170 atoms): 672 to 1,406 s each on 16 vCPUs (AMD EPYC, Intel Xeon)."]}